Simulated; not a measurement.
{"formula": "Cu2WTe4", "space_group": "I-42m", "property": "refractive index and optical absorption", "method": {"name": "r²SCAN+rVV10 by independent particles, moved to HSE06's gap, without excitons, local fields, phonons or spin–orbit coupling", "program": "dft", "known_error": "In our tests on 54 crystals with direct gaps over 1.2 eV, it missed the refractive index measured below the gap by 3% on average, while Abbe numbers were about a quarter too high, and absorption near the edge was often only half the measured."}, "notes": ["Local fields would lower the index and the absorption most for light polarised perpendicular to its layers. In our tests on four layered semiconductors, that index less the one within the layers was 0.2 to 0.6 too high, so a large birefringence may be half the real one, and a small one many times too small or of the wrong sign. If p, d or f levels of W and Te form a band edge, spin–orbit coupling mixes them, which can brighten a weak or forbidden transition, though not one that parity forbids, and can shrink the spread between polarisations.", "The onsets share the error of HSE06's gap. In our tests on nine compounds of Cu with an early transition metal, HSE06 was usually too wide, by 0.3 eV on average, and in two such oxides of Ag it was within 0.25.", "Coordinates of k are in the reciprocal axes of the conventional cell.", "The remaining notes are on the crystal's structure and ground state.", "r²SCAN+rVV10 puts Cu's and Ag's filled d levels too high, so such a compound's gap is typically 0.6 to 1.1 eV too narrow, and can close.", "With spin–orbit coupling a gap in r²SCAN+rVV10 is usually too narrow, so it needn't be nearer the real one than the gap without."], "caution": "Some of these results are doubtful; see the notes after them.", "structure": {"cell": {"a": 5.728, "c": 11.866}, "sites": [["Cu", "4c", 0, 0.5, 0], ["W", "2a", 0, 0, 0], ["Te", "8i", 0.2509, 0.2509, 0.1326]], "relaxed_in": "r²SCAN+rVV10", "starting_structure": "a calculated one from the Alexandria database"}, "values": {"refractive_index_at_long_wavelengths": 3.39, "electronic_permittivity": 11.5, "refractive_index_at_589_nm": 4.98, "refractive_index_at_589_nm_by_polarisation": {"across c": 4.9, "along c": 5.15}, "birefringence_at_long_wavelengths": 0.088, "birefringence_at_589_nm": 0.25, "abbe_number": null, "onset_of_direct_absorption_at_1_per_μm_eV": 1.34, "onset_above_band_gap_eV": 0.23, "onset_of_direct_absorption_at_10_per_μm_eV": 1.85, "direct_absorption_at_589_nm_per_μm": 30, "efficiency_of_an_ideal_solar_cell_0.5_μm_thick_by_direct_absorption_percent": 25.4}, "ground_state": {"method": "r²SCAN+rVV10", "program": "dft", "energy_above_hull_meV_per_atom": 34, "magnetic_order": "none"}, "notes_on_the_results": {"notes": ["Every transition is moved up by 0.38 eV, which makes the least direct gap 1.30 eV, as in HSE06. The band gap in HSE06 is 1.11 eV, and without phonons nothing is absorbed between the two.", "The transition across r²SCAN+rVV10's least direct gap, at the zone-boundary point k = (0.5, 0.5, 0), is weak: its Kane energy 2|p|²/m is 0.50 eV, as a mean over polarisations (0.75 across c and 0.00 along c). That is summed over the 2 transitions within about 0.03 eV of the lowest. The first transition at that point whose mean Kane energy is 1 eV or more lies 1.25 eV higher.", "Some polarisation reaches 1 per μm at 1.32 eV, and at 1.73 eV all of them do, a spread of 0.41 eV. By axis, it is first reached at 1.32 eV across c and 1.73 eV along c.", "Up to 8 eV, the mean ε₂, smoothed, has peaks of 17 at 2.3 eV, 10 at 3.8 eV, 6.3 at 5.7 eV and 7.6 at 7.0 eV.", "Light of 589 nm lies above the direct gap, so the index there is the real part of a complex one, which we haven't tested and which can change fast with the wavelength. The mean index doesn't rise from 656 nm to 486, where it is 4.89 and 3.51, so it has no Abbe number.", "Sunlight (AM1.5G) offers 43.9 mA/cm² above the band gap of 1.11 eV, of which a film 500 nm thick on a mirror, with no reflection at its front, absorbs 33.8 by direct transitions. With only the radiative loss of a perfect absorber with that gap, a film's efficiency would be 25.4%.", "Spin–orbit coupling, which is left out, narrows the least direct gap by 0.11 eV, and may move the onsets by as much.", "The remaining notes are on the crystal's structure and ground state.", "An estimate puts this formula's other structure higher. It rests on a stored DFT result in the DFT code's r²SCAN+rVV10."]}, "run_times": {"this_property": ["HSE06 single point with band energies (7 atoms, 75 k-points, bands at 5 k-points): 55 s on 16 vCPUs (AMD EPYC).", "HSE06 single point (7 atoms, 75 k-points): 43 s on 16 vCPUs (AMD EPYC).", "r²SCAN+rVV10 single point with independent-particle optics, 2 runs (7 atoms, 200 k-points): 38 s (1 k-point for the optics, 17 empty bands) and 5.2 min (41 empty bands) on 4 vCPUs (AMD EPYC).", "Together these used 49 vCPU-minutes."]}}